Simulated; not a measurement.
{"material": "amorphous SiO₂/largely crystalline HfO₂ with an oxide layer of 75% Gd and 25% V", "family": "dipole layers between amorphous silica and largely crystalline hafnia", "design": {"dopant": "V", "codopant": "Gd", "share": 75}, "added_cations_1e14_per_cm2": {"Gd": 5.44, "V": 1.81}, "method": "Learned potentials made this structure. NEP89 quenched the two films, and PET-MAD relaxed them, and then, with every mass set to 25 u, melted the middle of the stack at 5000 K, held it at 3200 K for 4.5 ps, cooled it to 1400 K in 9 ps and then to 100 K, and relaxed it. r²SCAN in VASP at 420 eV (PAW, Γ point, dipole correction) then relaxed it for up to 12 steps, towards 0.12 eV/Å. Atoms tagged 0 stayed where the potentials put them, and those tagged 2 moved as one body. A threshold shift is the vacuum step of a blank, which is the same stack with a layer of HfO₂, less this stack's. The learned potential is poor for open 4f shells, so it melted Y in place of Gd, and only the DFT relaxation tells the two apart. There Gd is trivalent, with its 4f electrons held in the core, so their levels are left out of the gap. Our DFT code has no PAW file of Eu, Gd or Yb with 4f in the core, so VASP calculated these cells. The undoped ones are our DFT code's.", "check_against_measurements": "This method missed its check: for six elements, differences between mean shifts were 0.32 V off, where 0.25 was allowed and predicting no change gives 0.44. That supports a large change's direction, and not its size. The other quantities are unchecked. Measured with Gd alone, in other stacks: about −0.35 V from a cap of unknown dose, though +0.11 V without the gate's silicon overlayer (Caraveo-Frescas et al., Applied Physics Letters, 2012). No measured shift was compared for V.", "limits": "There is no silicon channel, gate metal or fixed charge, and the layer was put at the interface by hand. The potentials have no explicit long-range electrostatics. PET-MAD's energies favour large dipoles more than r²SCAN's do, so it probably exaggerates differences between layers. The slab's free faces can set its gap. The melt's height is fixed by an assumed volume for each oxide, which the added thickness mostly repeats.", "note": "This is one small glass. Its step scatters from glass to glass by 0.6 to 1.2 V, depending on the layer, so only the mean of many is a prediction. A state's shares are of its weight inside VASP's PAW spheres, and another division would give other shares.", "zero_of_the_shifts": "The blank only adds HfO₂ to HfO₂, which should shift nothing, yet its vacuum step lies 0.26 ± 0.05 V from that of the stack with no layer, for an unknown cause. So the zero of these shifts is unsure by about that much, and those from the blank were mostly more negative than the measured ones.", "threshold_shift_of_all_cells_V": {"mean": -0.349, "standard_error": 0.066, "cells": 128, "mean_from_the_stack_with_no_layer": -0.084}, "r2SCAN": {"vacuum_step_hafnia_less_silica_eV": -0.728, "slab_gap_eV": 1.792, "highest_filled_state_shares": {"O": 0.88, "Si": 0.0, "Hf": 0.06, "Gd": 0.06, "V": 0.0}, "lowest_empty_state_shares": {"O": 0.12, "Si": 0.0, "Hf": 0.05, "Gd": 0.0, "V": 0.83}, "threshold_shift_V": -0.69, "largest_force_left_eV_per_angstrom": 0.159, "dopants": {"Gd": {"effective_coordination_number": 4.66, "oxygen_bond_angstrom": 2.259, "share_of_its_oxygens_on_Si": 0.45, "share_of_its_oxygens_on_Hf": 0.5}, "V": {"effective_coordination_number": 4.9, "oxygen_bond_angstrom": 1.814, "share_of_its_oxygens_on_Si": 0.1, "share_of_its_oxygens_on_Hf": 0.9}}, "Si_O_Si_bridges": 44, "oxygens_on_one_Si": 8, "O_O_bonds": 0}, "structure_from_the_learned_potentials": {"cell_angstrom": [10.5, 10.5, 30.0], "elements": "O O O O O O Si O O O O O Si Si O O Si O O Si O O Si Si O O O Si O Si Si O O O O O Si O O O Si O O Si Si Si O Si Si Si Si Si O O Si Si O O O O O Si O O Si O O O O O O O Hf O Hf Hf O Hf Hf Hf O Hf O O O O O O O Hf Hf O Hf Hf O O O O Hf O O O Hf O O O O Hf O O O O O Hf O O O Hf Hf Hf O Hf O O O Hf Hf O O O O O O O O O O Hf Hf O O O Hf O O Gd O Gd O Gd V O V O O Gd O O Gd O O Gd O O O O", "tags": "1101110100001111010000111111010101100110101000101111100111111001100000012111212122221221212121112122112121121112211121111222212211221222212111221111111111111111111111", "positions_angstrom": [[7.829, 4.3, 11.347], [2.775, 10.277, 13.766], [5.738, 10.232, 6.554], [5.551, 7.91, 13.364], [4.088, 5.715, 14.216], [4.675, 1.73, 10.643], [6.43, 6.566, 7.783], [1.039, 5.481, 14.536], [1.25, 0.537, 7.668], [0.655, 1.933, 5.547], [3.642, 8.702, 6.993], [6.142, 5.999, 9.304], [0.284, 5.039, 13.172], [5.183, 6.949, 10.267], [10.064, 1.303, 9.326], [5.244, 10.462, 12.576], [0.728, 7.141, 8.184], [2.256, 1.946, 9.662], [9.621, 7.134, 5.637], [8.644, 1.46, 8.522], [10.139, 5.967, 7.941], [3.02, 0.403, 5.875], [5.141, 6.295, 13.21], [0.027, 1.952, 12.856], [7.542, 9.465, 12.366], [9.249, 2.107, 11.875], [0.95, 0.782, 12.224], [8.665, 8.267, 12.416], [0.461, 9.756, 5.442], [5.948, 9.061, 12.248], [0.999, 1.764, 8.704], [4.84, 6.09, 11.608], [2.16, 6.698, 7.531], [1.037, 7.355, 9.756], [6.744, 2.063, 12.066], [4.944, 6.432, 7.068], [1.363, 0.512, 6.051], [7.802, 2.373, 9.588], [10.06, 1.499, 14.367], [7.773, 0.113, 8.296], [3.512, 0.923, 9.877], [8.379, 9.39, 6.125], [0.669, 3.487, 12.888], [7.14, 9.61, 7.182], [4.124, 10.233, 6.932], [3.674, 7.267, 7.704], [4.379, 2.277, 13.342], [10.28, 2.947, 6.532], [0.725, 7.606, 11.309], [0.642, 6.253, 15.943], [2.131, 10.128, 12.321], [7.917, 2.676, 11.173], [9.851, 8.482, 11.37], [0.056, 8.493, 7.588], [9.87, 8.713, 6.136], [5.208, 1.591, 12.18], [6.637, 5.549, 13.55], [1.737, 8.534, 12.141], [0.604, 6.118, 12.005], [8.563, 9.339, 20.524], [7.395, 6.666, 19.021], [9.252, 5.818, 6.585], [8.962, 2.128, 7.07], [5.731, 8.401, 10.792], [7.888, 5.406, 12.483], [9.746, 4.379, 5.941], [3.961, 7.389, 9.299], [6.796, 8.162, 7.846], [7.65, 5.815, 6.99], [4.055, 0.388, 8.426], [0.745, 3.134, 7.848], [2.996, 10.301, 10.924], [5.23, 6.71, 23.028], [8.845, 1.694, 20.646], [5.081, 0.568, 19.298], [5.689, 8.737, 17.158], [5.229, 2.826, 24.501], [6.759, 8.198, 20.378], [3.48, 4.122, 24.131], [1.77, 0.448, 19.335], [1.73, 2.826, 24.504], [6.981, 9.373, 24.129], [10.48, 0.343, 22.743], [6.98, 2.872, 22.547], [3.448, 1.912, 19.103], [5.232, 8.078, 24.499], [5.23, 0.018, 24.553], [5.262, 1.889, 20.918], [3.478, 2.871, 22.546], [1.564, 5.714, 19.086], [3.48, 9.372, 24.129], [8.795, 6.842, 20.955], [6.978, 4.122, 24.131], [0.029, 3.047, 20.364], [5.205, 9.565, 20.714], [1.752, 4.193, 20.487], [3.48, 0.344, 22.739], [6.9, 1.674, 18.986], [8.728, 6.708, 23.029], [10.483, 8.123, 22.542], [1.758, 9.416, 20.687], [6.853, 9.596, 18.705], [10.48, 9.37, 24.13], [1.536, 1.646, 20.939], [3.481, 5.595, 22.742], [10.443, 9.921, 19.006], [3.484, 9.835, 18.898], [1.73, 6.708, 23.027], [5.264, 4.056, 16.928], [3.534, 5.066, 18.842], [7.483, 4.297, 18.627], [8.73, 8.077, 24.5], [8.73, 0.019, 24.558], [7.066, 3.145, 20.404], [2.285, 7.715, 18.351], [8.76, 4.341, 20.806], [10.481, 2.87, 22.549], [8.609, 0.31, 19.04], [10.44, 8.404, 20.44], [3.656, 3.415, 20.399], [10.263, 4.576, 18.934], [5.231, 1.459, 23.028], [3.481, 8.121, 22.544], [1.73, 5.268, 24.554], [5.23, 5.268, 24.556], [5.635, 5.527, 18.377], [1.73, 1.458, 23.031], [8.731, 2.827, 24.504], [5.012, 7.636, 18.763], [5.465, 4.343, 20.226], [8.726, 5.268, 24.557], [6.978, 5.594, 22.741], [1.818, 6.896, 20.794], [6.984, 8.123, 22.543], [1.73, 8.076, 24.498], [6.982, 0.346, 22.741], [1.731, 0.018, 24.556], [3.564, 8.246, 20.334], [10.479, 4.122, 24.133], [1.659, 10.351, 17.037], [5.189, 6.971, 21.017], [10.241, 6.925, 19.043], [8.732, 1.46, 23.032], [10.478, 5.594, 22.743], [1.273, 7.791, 15.893], [7.797, 6.905, 15.346], [6.535, 1.329, 15.005], [3.38, 4.438, 15.835], [3.836, 8.836, 16.218], [6.678, 2.312, 16.884], [8.844, 5.671, 19.542], [7.971, 6.887, 11.859], [2.298, 8.721, 16.954], [1.608, 5.412, 16.956], [0.416, 1.97, 18.625], [4.08, 0.903, 15.007], [5.226, 0.542, 17.184], [9.592, 6.243, 16.249], [0.569, 1.672, 16.424], [2.54, 2.436, 15.783], [7.23, 8.942, 15.908], [8.193, 0.082, 14.849], [9.025, 8.248, 13.976], [6.041, 6.719, 16.66], [8.754, 0.949, 16.96], [9.159, 5.149, 13.475]]}, "structure_after_r2SCAN": {"cell_angstrom": [10.5, 10.5, 30.0], "elements": "O O O O O O Si O O O O O Si Si O O Si O O Si O O Si Si O O O Si O Si Si O O O O O Si O O O Si O O Si Si Si O Si Si Si Si Si O O Si Si O O O O O Si O O Si O O O O O O O Hf O Hf Hf O Hf Hf Hf O Hf O O O O O O O Hf Hf O Hf Hf O O O O Hf O O O Hf O O O O Hf O O O O O Hf O O O Hf Hf Hf O Hf O O O Hf Hf O O O O O O O O O O Hf Hf O O O Hf O O Gd O Gd O Gd V O V O O Gd O O Gd O O Gd O O O O", "tags": "1101110100001111010000111111010101100110101000101111100111111001100000012111212122221221212121112122112121121112211121111222212211221222212111221111111111111111111111", "positions_angstrom": [[7.759, 4.272, 11.268], [2.701, 10.338, 13.72], [5.738, 10.232, 6.554], [5.569, 7.882, 13.351], [4.136, 5.684, 14.23], [4.668, 1.713, 10.643], [6.43, 6.566, 7.783], [1.07, 5.405, 14.389], [1.25, 0.537, 7.668], [0.655, 1.933, 5.547], [3.642, 8.702, 6.993], [6.142, 5.999, 9.304], [0.305, 5.009, 13.037], [5.175, 6.933, 10.265], [10.063, 1.306, 9.321], [5.234, 10.42, 12.557], [0.728, 7.141, 8.184], [2.261, 1.939, 9.654], [9.621, 7.134, 5.637], [8.644, 1.46, 8.522], [10.139, 5.967, 7.941], [3.02, 0.403, 5.875], [5.156, 6.27, 13.201], [0.072, 1.971, 12.703], [7.559, 9.405, 12.357], [9.248, 2.13, 11.799], [0.93, 0.765, 12.051], [8.685, 8.209, 12.3], [0.461, 9.756, 5.442], [5.96, 9.027, 12.24], [0.999, 1.764, 8.704], [4.817, 6.083, 11.603], [2.16, 6.698, 7.531], [1.094, 7.383, 9.724], [6.778, 1.969, 12.003], [4.944, 6.432, 7.068], [1.363, 0.512, 6.051], [7.782, 2.387, 9.532], [10.206, 1.539, 14.239], [7.773, 0.113, 8.296], [3.511, 0.911, 9.869], [8.379, 9.39, 6.125], [0.724, 3.489, 12.66], [7.14, 9.61, 7.182], [4.124, 10.233, 6.932], [3.674, 7.267, 7.704], [4.47, 2.264, 13.34], [10.28, 2.947, 6.532], [0.712, 7.623, 11.253], [0.788, 6.178, 15.799], [2.105, 10.123, 12.263], [7.898, 2.659, 11.117], [9.826, 8.489, 11.221], [0.056, 8.493, 7.588], [9.87, 8.713, 6.136], [5.24, 1.555, 12.16], [6.653, 5.506, 13.484], [1.692, 8.536, 12.13], [0.554, 6.128, 11.9], [8.856, 9.298, 20.322], [7.673, 6.678, 18.78], [9.252, 5.818, 6.585], [8.962, 2.128, 7.07], [5.747, 8.378, 10.78], [7.883, 5.362, 12.404], [9.746, 4.379, 5.941], [3.961, 7.389, 9.299], [6.796, 8.162, 7.846], [7.65, 5.815, 6.99], [4.055, 0.388, 8.426], [0.745, 3.134, 7.848], [3.008, 10.258, 10.887], [5.539, 6.667, 22.802], [9.139, 1.663, 20.448], [5.391, 0.501, 19.14], [5.893, 8.711, 17.011], [5.538, 2.783, 24.275], [7.072, 8.141, 20.179], [3.788, 4.079, 23.905], [2.067, 0.382, 19.135], [2.039, 2.783, 24.277], [7.29, 9.33, 23.902], [10.789, 0.3, 22.516], [7.288, 2.829, 22.32], [3.76, 1.854, 18.893], [5.541, 8.035, 24.273], [5.538, -0.025, 24.327], [5.565, 1.843, 20.718], [3.786, 2.828, 22.32], [1.843, 5.668, 18.897], [3.788, 9.329, 23.902], [9.034, 6.815, 20.734], [7.286, 4.079, 23.905], [0.344, 2.99, 20.174], [5.515, 9.511, 20.549], [2.072, 4.139, 20.252], [3.788, 0.301, 22.513], [7.198, 1.639, 18.804], [9.036, 6.665, 22.803], [10.792, 8.079, 22.316], [2.044, 9.362, 20.473], [7.107, 9.554, 18.542], [10.789, 9.327, 23.904], [1.866, 1.604, 20.722], [3.79, 5.552, 22.516], [10.724, 9.885, 18.825], [3.792, 9.794, 18.743], [2.038, 6.665, 22.8], [5.682, 3.997, 16.82], [3.805, 5.01, 18.495], [7.835, 4.324, 18.517], [9.039, 8.034, 24.274], [9.038, -0.024, 24.332], [7.359, 3.104, 20.218], [2.548, 7.675, 18.091], [9.054, 4.294, 20.651], [10.789, 2.827, 22.323], [8.881, 0.256, 18.864], [10.726, 8.371, 20.226], [3.94, 3.322, 20.194], [10.557, 4.516, 18.774], [5.54, 1.416, 22.802], [3.79, 8.078, 22.318], [2.038, 5.225, 24.328], [5.538, 5.225, 24.329], [5.915, 5.517, 18.232], [2.038, 1.415, 22.804], [9.04, 2.784, 24.277], [5.255, 7.606, 18.596], [5.726, 4.262, 19.994], [9.035, 5.225, 24.331], [7.287, 5.551, 22.515], [2.165, 6.848, 20.569], [7.292, 8.08, 22.317], [2.038, 8.033, 24.272], [7.291, 0.303, 22.514], [2.039, -0.026, 24.33], [3.875, 8.216, 20.156], [10.787, 4.079, 23.906], [1.927, 10.296, 16.857], [5.507, 6.899, 20.794], [10.55, 6.879, 18.868], [9.04, 1.416, 22.806], [10.786, 5.551, 22.517], [1.411, 7.724, 15.673], [7.958, 6.774, 15.258], [6.735, 1.12, 14.818], [3.674, 4.386, 15.931], [4.068, 8.797, 15.989], [6.982, 2.199, 16.65], [9.116, 5.591, 19.349], [7.977, 6.837, 11.768], [2.502, 8.644, 16.689], [1.778, 5.37, 16.803], [0.699, 1.918, 18.456], [4.223, 0.783, 14.953], [5.497, 0.442, 17.035], [9.755, 6.14, 16.2], [0.822, 1.662, 16.251], [2.823, 2.38, 15.772], [7.471, 8.833, 15.832], [8.457, -0.074, 14.69], [9.157, 8.145, 13.825], [6.139, 6.661, 16.491], [9.003, 0.843, 16.809], [9.171, 5.072, 13.376]]}, "run_times": ["melt and quench of 2 cells with the learned potential PET-MAD, 64 runs (166 atoms): 2,123 to 7,068 s each on 4 vCPUs (AMD EPYC, Intel Xeon).", "r²SCAN relaxation in VASP, 128 runs (166 atoms): 1,186 to 7,533 s each on 16 vCPUs (AMD EPYC, Intel Xeon).", "HSE06 single point in VASP, 4 runs (166 atoms): 1,596 to 2,105 s each on 16 vCPUs (AMD EPYC)."]}